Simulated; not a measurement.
{"formula": "C4H12N2O10Se2V2", "space_group": "P2_1/c", "property": "orbital make-up of the electronic states", "method": {"name": "r²SCAN+rVV10, with Löwdin's projections of the states", "program": "our DFT code", "known_error": "In our tests on 61 crystals, our DFT code and VASP agreed within 0.05 eV on a centre and 1 point on a share nine times in ten, but another choice of orbitals often changes a share by 10 to 60% of itself, and typically moves a centre by 0.1 eV, or by 0.3 for an early metal's d and 0.7 for a metal's p."}, "notes": ["Our DFT code projects the states on free atoms' orbitals, made orthogonal by Löwdin's method, and our own script averages over energy, so counts and shares are approximate.", "A shell's centre is the mean energy of the middle 80% of its filled states, over all its element's atoms, and its marks are the means around their 10% and 90% points. Its count includes its share of the bonds, so a formally empty shell has one too.", "Energies are from the valence-band top, and states are counted down to −12 eV. A shell may have gaps between its marks, so its centre is a mean and needn't be a level. Weight in a distant band can pull a mark far out, and the centre too.", "The shares of the highest filled and the lowest empty state are means over any states that are degenerate with them. Those within 0.3 eV can differ, since a flatter band nearby can outweigh that state.", "The rest of the states lies in shells that aren't named, such as most elements' outer s, or in no orbital, as between the atoms. Most metals' empty p shells aren't projected on, so their neighbours' counts and shares take in part of that weight.", "These states are calculated without spin–orbit coupling, which would split Se 4p.", "The remaining notes are on the crystal's structure and ground state.", "The gap in r²SCAN+rVV10 is typically 20 to 30% too narrow, by our tests."], "caution": "Some of these results are doubtful; see the notes after them.", "structure": {"cell": {"a": 10.071, "b": 6.117, "c": 10.606, "beta": 116.2}, "sites": [["N", "4e", 0.1514, 0.0391, 0.0346], ["H", "4e", 0.0016, 0.1389, 0.8337], ["H", "4e", 0.0365, 0.1898, 0.5565], ["H", "4e", 0.1035, 0.6008, 0.3389], ["H", "4e", 0.1625, 0.1857, 0.2173], ["H", "4e", 0.2062, 0.6006, 0.5896], ["H", "4e", 0.2367, 0.1375, 0.0374], ["V", "4e", 0.3497, 0.5264, 0.9875], ["C", "4e", 0.044, 0.5154, 0.3881], ["C", "4e", 0.0787, 0.1553, 0.1106], ["O", "4e", 0.1723, 0.014, 0.4166], ["O", "4e", 0.3385, 0.693, 0.1648], ["O", "4e", 0.3568, 0.6745, 0.4243], ["O", "4e", 0.4034, 0.2244, 0.6159], ["O", "4e", 0.4106, 0.0876, 0.3804], ["Se", "4e", 0.4483, 0.5955, 0.327]], "relaxed_in": "r²SCAN+rVV10", "starting_structure": "a measured one from the Crystallography Open Database"}, "values": {"filled_shells": {"N 2p": {"electrons_per_atom": 3.6, "centre_eV": -6.91, "lower_mark_eV": -10.4, "upper_mark_eV": -2.9}, "H 1s": {"electrons_per_atom": 0.6, "centre_eV": -5.61, "lower_mark_eV": -10.0, "upper_mark_eV": -3.0}, "V 3d": {"electrons_per_atom": 2.9, "centre_eV": -2.85, "lower_mark_eV": -5.0, "upper_mark_eV": -1.3}, "C 2p": {"electrons_per_atom": 2.9, "centre_eV": -5.06, "lower_mark_eV": -8.7, "upper_mark_eV": -2.9}, "O 2p": {"electrons_per_atom": 4.8, "centre_eV": -2.31, "lower_mark_eV": -5.5, "upper_mark_eV": -0.5}, "Se 4p": {"electrons_per_atom": 2.1, "centre_eV": -4.61, "lower_mark_eV": -6.3, "upper_mark_eV": -1.0}}, "shares_within_0.3_eV_of_the_valence_band_top_percent": {"O 2p": 85, "Se 4p": 5, "V 3d": 2, "N 2p": 1, "the rest": 7}, "shares_within_0.3_eV_of_the_conduction_band_bottom_percent": {"V 3d": 69, "O 2p": 23, "Se 4p": 4, "the rest": 3}, "shares_of_the_highest_filled_state_percent": {"O 2p": 75, "Se 4p": 9, "V 3d": 3, "N 2p": 1, "the rest": 11}, "shares_of_the_lowest_empty_state_percent": {"V 3d": 69, "O 2p": 22, "Se 4p": 6, "the rest": 3}}, "ground_state": {"method": "r²SCAN+rVV10", "program": "our DFT code", "energy_above_hull_meV_per_atom": 232, "magnetic_order": "none"}, "notes_on_the_results": {"notes": ["What a shell has below the lowest energy that is counted, as in the 2s bands of N, O and F, is left out, so its count can be short. That limit may run through a band here, so the marks and centres of N 2p may depend on it."]}, "run_times": {"this_property": ["Our DFT code, r²SCAN+rVV10 single point with density of states (64 atoms, 36 k-points, 324-point k-mesh for the density of states): 3.1 min on 16 vCPUs (AMD EPYC)."]}}